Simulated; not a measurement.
{"pair": "Li–Lu", "atomic_numbers": [3, 71], "series": ["Short-range repulsion between Li and another atom", "Short-range repulsion between Lu and another atom"], "about": "The energy of two neutral atoms as they're pushed together, over that of the separate atoms in the same method. It sets how an ion scatters and slows in plasma etching, sputtering and implantation. Each value is that of the lowest electronic state found with the nuclei at rest. A real collision can be too fast to stay in that state, and can eject electrons, and in a solid the neighbours change the last few eV.", "method": "All-electron calculations in PySCF, spin-unrestricted, with scalar relativity (spin-free X2C), Gaussian nuclei, density fitting and no spin–orbit coupling. The basis is Dyall's uncontracted all-electron triple-zeta one, to which we added even-tempered diffuse functions, and d and f functions in its gaps. It has no counterpoise correction. Of the functionals, r²SCAN is the main one, and only ωB97M-V has a term for dispersion.", "search": "At each distance r²SCAN searched the spins and the numbers of filled σ, π, δ and φ orbitals, in the like double-zeta basis, with real orbitals and the symmetry C2v. It moved one electron at a time, tried the neighbouring distances' configurations and orbitals, and tried opposite spins on the two atoms. The other methods ranked up to twelve of its configurations within 2 eV of its lowest, in that basis. Its own lowest few and each of theirs were then run in the triple-zeta basis, where each method gives its lowest. They all start from r²SCAN's orbitals, so they can miss a state that it puts higher or lacks, as where Hartree–Fock would part the two spins further, or slide into another of the same symmetry. No solution's stability was tested, so one may be a saddle point, and too high. For each free atom, up to eight within 2 eV were run in every method. A d-block atom was also run from every high-spin filling of its s and d orbitals, and of their hybrids. Under about 100 eV, Hartree–Fock then made a like search of its own for the pair, and gives the lower of its two results. MP2 and CCSD(T) weren't run on that search's states.", "correlated_methods": "CCSD(T) is unrestricted MP2 in the triple-zeta basis, plus the difference between CCSD(T) and MP2 in the double-zeta one, without its highest empty orbitals. For the pair it's the lowest over the configurations that are lowest in r²SCAN, ωB97M-V or MP2. A run with an amplitude over 0.6 has broken down, and isn't counted, for the pair or for an atom. CCSD(T) also needs the same Hartree–Fock determinant in both bases. So under 100 eV it isn't given where a jump in the difference between their MP2 correlation energies suggests otherwise, as at about 0.2% of points. MP2 and CCSD(T) correlate the outer 28 of the 74 electrons, and are given only at distances where a gap still lies between those and the rest. In MP2 tests of four heavy pairs that freeze shallow shells, that raised the repulsion by up to 4% at 20 to 110 eV, and by up to 16% at a few eV.", "formulas": "ZBL, Kr–C and Molière aren't calculations of this pair. They're the general screened Coulomb formulas that simulators of sputtering and implantation use, with the last two on Firsov's screening length, as in SDTrimSP's manual (Mutzke et al., report IPP 2019-02).", "numerical_checks": "A sample of 89 pairs was searched again, about twice as widely. Atoms with open d shells are the hardest to search, and there is one such atom in 39 of those pairs, and two in 14. Of the sample's 1845 distances, the second search was over 0.05 eV lower at 5 (at worst by 0.08 eV, for Mg–La at 2.2 Å, or 4% of its energy of 2.11 eV), and the first at 4 (at worst by 0.12 eV, for Br–Zr at 2 Å, or 7.1% of its energy of -1.67 eV). At 24 test geometries of 12 pairs, a much finer grid, exact integrals on the same density, and dropping fewer nearly dependent functions each moved r²SCAN's repulsion by at most 0.004 eV, and at most 0.7%.", "lab_check": "This sort of pair hasn't been checked against measurements, which we have only for pairs of noble gases. Pairs of noble gases missed our check against 26 curves of 14 pairs, which were fitted to the scattering of fast beams between 1954 and 1974, and mostly come from one review (Leonas, Sov. Phys. Usp. 15, 266 (1973)). At the middles of those curves, from 0.4 to 78 eV, r²SCAN's closest approach is off by a mean 5.4% (the mark was 5%, the signed mean is +3.7% and the worst 13%), CCSD(T)'s by 5.4% and the ZBL formula's by 9.7%. In its changes between pairs, of a mean 0.61 Å, r²SCAN is off by 21% (the mark was a third), with the right sign in 219 of the 222 over 0.1 Å.", "free_atoms_in_r²SCAN": {"Li": {"spin": 1, "highest_filled_level_eV": -3.26}, "Lu": {"spin": 1, "highest_filled_level_eV": -2.62}}, "energies_eV": [{"distance_Å": 0.125, "r²SCAN": 9027.5, "LDA": 9024.9, "PBE0": 9025.9, "ωB97M-V": 9027.4, "Hartree–Fock": 9023.0, "MP2": 9026.0, "CCSD(T)": 9024.7, "ZBL": 9837.7, "Kr–C": 9294.8, "Molière": 8907.2}, {"distance_Å": 0.15, "r²SCAN": 6462.8, "LDA": 6460.2, "PBE0": 6461.3, "ωB97M-V": 6462.6, "Hartree–Fock": 6458.3, "MP2": 6461.0, "CCSD(T)": 6459.8, "ZBL": 7115.4, "Kr–C": 6680.1, "Molière": 6416.3}, {"distance_Å": 0.2, "r²SCAN": 3583.7, "LDA": 3582.6, "PBE0": 3582.9, "ωB97M-V": 3583.8, "Hartree–Fock": 3579.3, "MP2": 3581.3, "CCSD(T)": 3580.2, "ZBL": 4091.6, "Kr–C": 3819.2, "Molière": 3706.8}, {"distance_Å": 0.25, "r²SCAN": 2162.8, "LDA": 2162.2, "PBE0": 2162.4, "ωB97M-V": 2163.3, "Hartree–Fock": 2158.9, "MP2": 2160.4, "CCSD(T)": 2159.5, "ZBL": 2555.1, "Kr–C": 2383.0, "Molière": 2361.4}, {"distance_Å": 0.3, "r²SCAN": 1401.4, "LDA": 1400.6, "PBE0": 1401.1, "ωB97M-V": 1402.2, "Hartree–Fock": 1398.6, "MP2": 1399.5, "CCSD(T)": 1398.8, "ZBL": 1686.6, "Kr–C": 1573.3, "Molière": 1606.3}, {"distance_Å": 0.35, "r²SCAN": 954.9, "LDA": 953.5, "PBE0": 954.8, "ωB97M-V": 955.6, "Hartree–Fock": 953.6, "MP2": 953.4, "CCSD(T)": 952.7, "ZBL": 1159.8, "Kr–C": 1081.1, "Molière": 1143.9}, {"distance_Å": 0.4, "r²SCAN": 670.8, "LDA": 669.1, "PBE0": 670.8, "ωB97M-V": 671.5, "Hartree–Fock": 671.0, "MP2": 669.4, "CCSD(T)": 669.1, "ZBL": 823.5, "Kr–C": 765.8, "Molière": 841.7}, {"distance_Å": 0.45, "r²SCAN": 480.9, "LDA": 479.1, "PBE0": 481.0, "ωB97M-V": 481.5, "Hartree–Fock": 481.9, "MP2": 479.4, "CCSD(T)": 479.6, "ZBL": 600.0, "Kr–C": 555.7, "Molière": 634.3}, {"distance_Å": 0.5, "r²SCAN": 351.0, "LDA": 349.3, "PBE0": 351.2, "ωB97M-V": 351.6, "Hartree–Fock": 352.6, "MP2": 349.5, "CCSD(T)": 350.0, "ZBL": 446.6, "Kr–C": 411.4, "Molière": 486.5}, {"distance_Å": 0.6, "r²SCAN": 197.8, "LDA": 196.2, "PBE0": 198.2, "ωB97M-V": 198.5, "Hartree–Fock": 200.2, "MP2": 196.4, "CCSD(T)": 197.3, "ZBL": 260.3, "Kr–C": 236.6, "Molière": 297.2}, {"distance_Å": 0.7, "r²SCAN": 119.6, "LDA": 118.0, "PBE0": 120.1, "ωB97M-V": 120.3, "Hartree–Fock": 122.5, "MP2": 118.6, "CCSD(T)": 119.6, "ZBL": 159.7, "Kr–C": 143.2, "Molière": 187.9}, {"distance_Å": 0.8, "r²SCAN": 75.89, "LDA": 74.3, "PBE0": 76.39, "ωB97M-V": 76.58, "Hartree–Fock": 79.02, "MP2": 75.41, "CCSD(T)": 76.26, "ZBL": 101.9, "Kr–C": 90.07, "Molière": 121.5}, {"distance_Å": 0.9, "r²SCAN": 49.27, "LDA": 47.78, "PBE0": 49.71, "ωB97M-V": 49.88, "Hartree–Fock": 52.24, "MP2": 49.14, "CCSD(T)": 49.79, "ZBL": 66.92, "Kr–C": 58.37, "Molière": 79.95}, {"distance_Å": 1.0, "r²SCAN": 32.27, "LDA": 30.95, "PBE0": 32.65, "ωB97M-V": 32.8, "Hartree–Fock": 34.86, "MP2": 32.41, "CCSD(T)": 32.81, "ZBL": 45.01, "Kr–C": 38.7, "Molière": 53.27}, {"distance_Å": 1.1, "r²SCAN": 21.27, "LDA": 20.14, "PBE0": 21.6, "ωB97M-V": 21.73, "Hartree–Fock": 23.43, "MP2": 21.61, "CCSD(T)": 21.79, "ZBL": 30.89, "Kr–C": 26.12, "Molière": 35.86}, {"distance_Å": 1.2, "r²SCAN": 14.15, "LDA": 13.2, "PBE0": 14.44, "ωB97M-V": 14.56, "Hartree–Fock": 15.92, "MP2": 14.63, "CCSD(T)": 14.63, "ZBL": 21.56, "Kr–C": 17.88, "Molière": 24.34}, {"distance_Å": 1.3, "r²SCAN": 9.546, "LDA": 8.742, "PBE0": 9.806, "ωB97M-V": 9.921, "Hartree–Fock": 11.0, "MP2": 10.1, "CCSD(T)": 9.973, "ZBL": 15.28, "Kr–C": 12.37, "Molière": 16.64}, {"distance_Å": 1.4, "r²SCAN": 6.543, "LDA": 5.87, "PBE0": 6.783, "ωB97M-V": 6.9, "Hartree–Fock": 7.751, "MP2": 7.151, "CCSD(T)": 6.926, "ZBL": 10.98, "Kr–C": 8.638, "Molière": 11.44}, {"distance_Å": 1.5, "r²SCAN": 4.551, "LDA": 3.989, "PBE0": 4.778, "ωB97M-V": 4.903, "Hartree–Fock": 5.577, "MP2": 5.192, "CCSD(T)": 4.9, "ZBL": 7.992, "Kr–C": 6.074, "Molière": 7.909}, {"distance_Å": 1.6, "r²SCAN": 3.19, "LDA": 2.721, "PBE0": 3.406, "ωB97M-V": 3.549, "Hartree–Fock": 4.08, "MP2": 3.857, "CCSD(T)": 3.517, "ZBL": 5.886, "Kr–C": 4.296, "Molière": 5.491}, {"distance_Å": 1.8, "r²SCAN": 1.509, "LDA": 1.173, "PBE0": 1.706, "ωB97M-V": 1.899, "Hartree–Fock": 2.212, "MP2": 2.213, "CCSD(T)": 1.813, "ZBL": 3.297, "Kr–C": 2.18, "Molière": 2.677}, {"distance_Å": 2.0, "r²SCAN": 0.56, "LDA": 0.297, "PBE0": 0.731, "ωB97M-V": 0.975, "Hartree–Fock": 1.118, "MP2": 1.276, "CCSD(T)": 0.842, "ZBL": 1.918, "Kr–C": 1.122, "Molière": 1.321}, {"distance_Å": 2.2, "r²SCAN": 0.023, "LDA": -0.197, "PBE0": 0.17, "ωB97M-V": 0.448, "Hartree–Fock": 0.453, "MP2": 0.744, "CCSD(T)": 0.283, "ZBL": 1.151, "Kr–C": 0.584, "Molière": 0.659}, {"distance_Å": 2.4, "r²SCAN": -0.238, "LDA": -0.428, "PBE0": -0.107, "ωB97M-V": 0.19, "Hartree–Fock": 0.086, "MP2": 0.462, "CCSD(T)": 0.004, "ZBL": 0.709, "Kr–C": 0.307, "Molière": 0.331}], "closest_approach": {"about": "The turning point of a head-on collision with that energy in the centre-of-mass frame, by interpolating each method's energies.", "values": [{"energy_eV": 1, "distance_Å": {"r²SCAN": 1.893, "LDA": 1.832, "PBE0": 1.933, "ωB97M-V": 1.993, "Hartree–Fock": 2.029, "MP2": 2.089, "CCSD(T)": 1.96, "ZBL": 2.257, "Kr–C": 2.035, "Molière": 2.08}, "formulas'_errors_in_%_of_r²SCAN's_distance": {"ZBL": 19.2, "Kr–C": 7.5, "Molière": 9.8}, "of_the_methods_but_Hartree–Fock": {"spread_in_%_of_r²SCAN's_distance": 13.6, "against_ZBL": "all stop the atoms closer together"}}, {"energy_eV": 3, "distance_Å": {"r²SCAN": 1.617, "LDA": 1.575, "PBE0": 1.637, "ωB97M-V": 1.653, "Hartree–Fock": 1.701, "MP2": 1.689, "CCSD(T)": 1.648, "ZBL": 1.834, "Kr–C": 1.705, "Molière": 1.768}, "formulas'_errors_in_%_of_r²SCAN's_distance": {"ZBL": 13.4, "Kr–C": 5.5, "Molière": 9.3}, "of_the_methods_but_Hartree–Fock": {"spread_in_%_of_r²SCAN's_distance": 7.1, "against_ZBL": "all stop the atoms closer together"}}, {"energy_eV": 10, "distance_Å": {"r²SCAN": 1.288, "LDA": 1.267, "PBE0": 1.295, "ωB97M-V": 1.298, "Hartree–Fock": 1.327, "MP2": 1.303, "CCSD(T)": 1.299, "ZBL": 1.429, "Kr–C": 1.359, "Molière": 1.436}, "formulas'_errors_in_%_of_r²SCAN's_distance": {"ZBL": 11.0, "Kr–C": 5.5, "Molière": 11.5}, "of_the_methods_but_Hartree–Fock": {"spread_in_%_of_r²SCAN's_distance": 2.8, "against_ZBL": "all stop the atoms closer together"}}, {"energy_eV": 30, "distance_Å": {"r²SCAN": 1.017, "LDA": 1.007, "PBE0": 1.02, "ωB97M-V": 1.022, "Hartree–Fock": 1.038, "MP2": 1.019, "CCSD(T)": 1.022, "ZBL": 1.108, "Kr–C": 1.064, "Molière": 1.146}, "formulas'_errors_in_%_of_r²SCAN's_distance": {"ZBL": 8.9, "Kr–C": 4.6, "Molière": 12.6}, "of_the_methods_but_Hartree–Fock": {"spread_in_%_of_r²SCAN's_distance": 1.4, "against_ZBL": "all stop the atoms closer together"}}, {"energy_eV": 100, "distance_Å": {"r²SCAN": 0.738, "LDA": 0.735, "PBE0": 0.74, "ωB97M-V": 0.74, "Hartree–Fock": 0.745, "MP2": 0.737, "CCSD(T)": 0.739, "ZBL": 0.804, "Kr–C": 0.777, "Molière": 0.846}, "formulas'_errors_in_%_of_r²SCAN's_distance": {"ZBL": 8.9, "Kr–C": 5.2, "Molière": 14.6}, "of_the_methods_but_Hartree–Fock": {"spread_in_%_of_r²SCAN's_distance": 0.7, "against_ZBL": "all stop the atoms closer together"}}, {"energy_eV": 300, "distance_Å": {"r²SCAN": 0.526, "LDA": 0.525, "PBE0": 0.526, "ωB97M-V": 0.526, "Hartree–Fock": 0.527, "MP2": 0.525, "CCSD(T)": 0.526, "ZBL": 0.573, "Kr–C": 0.556, "Molière": 0.598}, "formulas'_errors_in_%_of_r²SCAN's_distance": {"ZBL": 8.8, "Kr–C": 5.7, "Molière": 13.7}, "of_the_methods_but_Hartree–Fock": {"spread_in_%_of_r²SCAN's_distance": 0.3, "against_ZBL": "all stop the atoms closer together"}}, {"energy_eV": 1000, "distance_Å": {"r²SCAN": 0.3437, "LDA": 0.3435, "PBE0": 0.3437, "ωB97M-V": 0.3438, "Hartree–Fock": 0.3435, "MP2": 0.3435, "CCSD(T)": 0.3434, "ZBL": 0.3711, "Kr–C": 0.361, "Molière": 0.3714}, "formulas'_errors_in_%_of_r²SCAN's_distance": {"ZBL": 8.0, "Kr–C": 5.0, "Molière": 8.0}, "of_the_methods_but_Hartree–Fock": {"spread_in_%_of_r²SCAN's_distance": 0.1, "against_ZBL": "all stop the atoms closer together"}}, {"energy_eV": 3000, "distance_Å": {"r²SCAN": 0.2168, "LDA": 0.2168, "PBE0": 0.2168, "ωB97M-V": 0.2168, "Hartree–Fock": 0.2166, "MP2": 0.2167, "CCSD(T)": 0.2167, "ZBL": 0.2322, "Kr–C": 0.2247, "Molière": 0.2224}, "formulas'_errors_in_%_of_r²SCAN's_distance": {"ZBL": 7.1, "Kr–C": 3.6, "Molière": 2.6}, "of_the_methods_but_Hartree–Fock": {"spread_in_%_of_r²SCAN's_distance": 0.1, "against_ZBL": "all stop the atoms closer together"}}]}, "momentum_transfer_cross_section": {"about": "The classical scattering integral of 1 − cos θ over the impact area, at that energy in the centre-of-mass frame, by our own quadrature. A calculated curve counts only where it's positive, so the pair's attraction is left out. The nuclear stopping is the energy that the moving atom loses to one at rest, integrated over the impact area, and so is that area times half its loss in a head-on collision. It's for the elements' mean masses, and leaves out electronic stopping.", "values": [{"energy_eV": 100, "area_Å²": {"r²SCAN": 2.13, "LDA": 2.1, "PBE0": 2.13, "ωB97M-V": 2.13, "Hartree–Fock": 2.18, "MP2": 2.11, "CCSD(T)": 2.13, "ZBL": 2.5, "Kr–C": 2.33, "Molière": 2.75}, "formulas'_errors_in_%_of_r²SCAN's_area": {"ZBL": 17.6, "Kr–C": 9.5, "Molière": 29.3}, "nuclear_stopping": {"Li on Lu": {"energy_in_the_laboratory_eV": 104, "eV_Å²": {"r²SCAN": 16.2, "ZBL": 19.1}}, "Lu on Li": {"energy_in_the_laboratory_eV": 2621, "eV_Å²": {"r²SCAN": 409.0, "ZBL": 481.0}}}}, {"energy_eV": 300, "area_Å²": {"r²SCAN": 1.11, "LDA": 1.11, "PBE0": 1.11, "ωB97M-V": 1.11, "Hartree–Fock": 1.12, "MP2": 1.11, "CCSD(T)": 1.11, "ZBL": 1.32, "Kr–C": 1.24, "Molière": 1.46}, "formulas'_errors_in_%_of_r²SCAN's_area": {"ZBL": 18.7, "Kr–C": 11.4, "Molière": 31.4}, "nuclear_stopping": {"Li on Lu": {"energy_in_the_laboratory_eV": 312, "eV_Å²": {"r²SCAN": 25.5, "ZBL": 30.2}}, "Lu on Li": {"energy_in_the_laboratory_eV": 7863, "eV_Å²": {"r²SCAN": 642.0, "ZBL": 762.0}}}}, {"energy_eV": 1000, "area_Å²": {"r²SCAN": 0.501, "LDA": 0.501, "PBE0": 0.501, "ωB97M-V": 0.502, "Hartree–Fock": 0.501, "MP2": 0.5, "CCSD(T)": 0.5, "ZBL": 0.587, "Kr–C": 0.555, "Molière": 0.615}, "formulas'_errors_in_%_of_r²SCAN's_area": {"ZBL": 17.0, "Kr–C": 10.7, "Molière": 22.7}, "nuclear_stopping": {"Li on Lu": {"energy_in_the_laboratory_eV": 1040, "eV_Å²": {"r²SCAN": 38.3, "ZBL": 44.8}}, "Lu on Li": {"energy_in_the_laboratory_eV": 26211, "eV_Å²": {"r²SCAN": 965.0, "ZBL": 1130.0}}}}, {"energy_eV": 3000, "area_Å²": {"r²SCAN": 0.213, "LDA": 0.213, "PBE0": 0.213, "ωB97M-V": 0.213, "Hartree–Fock": 0.212, "MP2": 0.213, "CCSD(T)": 0.212, "ZBL": 0.247, "Kr–C": 0.233, "Molière": 0.238}, "formulas'_errors_in_%_of_r²SCAN's_area": {"ZBL": 16.2, "Kr–C": 9.5, "Molière": 11.7}, "nuclear_stopping": {"Li on Lu": {"energy_in_the_laboratory_eV": 3119, "eV_Å²": {"r²SCAN": 48.7, "ZBL": 56.6}}, "Lu on Li": {"energy_in_the_laboratory_eV": 78634, "eV_Å²": {"r²SCAN": 1230.0, "ZBL": 1430.0}}}}]}, "electronic_states": {"about": "In r²SCAN. The screening is the energy as a share of the bare nuclei's repulsion. The spin is the excess of electrons with one spin over those with the other, or 2S. Where S² is well over S(S + 1), the determinant mixes several spin states, and its spin needn't be the true ground state's. Other methods' spins are given where their lowest configuration's differs. A dipole is positive if the second atom's end is. The next configuration's energy is over the lowest's, and is given only where one that was run lies within 1 eV. It has to differ in its numbers of σ, π, δ or φ electrons, or of doubly filled orbitals.", "values": [{"distance_Å": 0.125, "screening": 0.368, "electrons": "26 σ, 30 π, 14 δ, 4 φ", "spin": 6, "S²": 12.0, "highest_filled_level_eV": -3.96, "dipole_D": -0.34, "spin_in_other_methods": {"LDA": 4, "ωB97M-V": 4, "MP2": 4, "CCSD(T)": 4}, "next_configuration_eV": 0.19, "starts_tried": 21}, {"distance_Å": 0.15, "screening": 0.316, "electrons": "27 σ, 30 π, 13 δ, 4 φ", "spin": 4, "S²": 6.01, "highest_filled_level_eV": -4.73, "dipole_D": 0.23, "spin_in_other_methods": {"Hartree–Fock": 6}, "next_configuration_eV": 0.08, "starts_tried": 27}, {"distance_Å": 0.2, "screening": 0.234, "electrons": "27 σ, 30 π, 13 δ, 4 φ", "spin": 4, "S²": 6.01, "highest_filled_level_eV": -4.29, "dipole_D": 0.15, "next_configuration_eV": 0.69, "starts_tried": 18}, {"distance_Å": 0.25, "screening": 0.176, "electrons": "27 σ, 30 π, 13 δ, 4 φ", "spin": 4, "S²": 6.01, "highest_filled_level_eV": -4.02, "dipole_D": 0.19, "next_configuration_eV": 0.96, "starts_tried": 17}, {"distance_Å": 0.3, "screening": 0.137, "electrons": "27 σ, 30 π, 13 δ, 4 φ", "spin": 4, "S²": 6.01, "highest_filled_level_eV": -3.76, "dipole_D": 0.29, "next_configuration_eV": 0.62, "starts_tried": 17}, {"distance_Å": 0.35, "screening": 0.109, "electrons": "27 σ, 30 π, 13 δ, 4 φ", "spin": 4, "S²": 6.01, "highest_filled_level_eV": -3.45, "dipole_D": 0.4, "spin_in_other_methods": {"LDA": 2, "PBE0": 2, "ωB97M-V": 2, "MP2": 2, "CCSD(T)": 2}, "next_configuration_eV": 0.19, "starts_tried": 21}, {"distance_Å": 0.4, "screening": 0.0875, "electrons": "28 σ, 30 π, 12 δ, 4 φ", "spin": 2, "S²": 2.02, "highest_filled_level_eV": -4.33, "dipole_D": 0.56, "next_configuration_eV": 0.28, "starts_tried": 21}, {"distance_Å": 0.45, "screening": 0.0706, "electrons": "28 σ, 30 π, 12 δ, 4 φ", "spin": 2, "S²": 2.02, "highest_filled_level_eV": -4.47, "dipole_D": 0.8, "next_configuration_eV": 0.77, "starts_tried": 16}, {"distance_Å": 0.5, "screening": 0.0572, "electrons": "28 σ, 30 π, 12 δ, 4 φ", "spin": 2, "S²": 2.01, "highest_filled_level_eV": -4.62, "dipole_D": 1.05, "starts_tried": 21}, {"distance_Å": 0.6, "screening": 0.0387, "electrons": "28 σ, 30 π, 12 δ, 4 φ", "spin": 2, "S²": 2.01, "highest_filled_level_eV": -4.8, "dipole_D": 1.61, "starts_tried": 19}, {"distance_Å": 0.7, "screening": 0.0273, "electrons": "28 σ, 30 π, 12 δ, 4 φ", "spin": 2, "S²": 2.01, "highest_filled_level_eV": -4.56, "dipole_D": 2.09, "starts_tried": 19}, {"distance_Å": 0.8, "screening": 0.0198, "electrons": "28 σ, 30 π, 12 δ, 4 φ", "spin": 2, "S²": 2.01, "highest_filled_level_eV": -4.4, "dipole_D": 2.34, "starts_tried": 19}, {"distance_Å": 0.9, "screening": 0.0145, "electrons": "28 σ, 30 π, 12 δ, 4 φ", "spin": 2, "S²": 2.02, "highest_filled_level_eV": -4.32, "dipole_D": 2.36, "starts_tried": 19}, {"distance_Å": 1.0, "screening": 0.0105, "electrons": "28 σ, 30 π, 12 δ, 4 φ", "spin": 2, "S²": 2.02, "highest_filled_level_eV": -4.3, "dipole_D": 2.2, "starts_tried": 19}, {"distance_Å": 1.1, "screening": 0.00763, "electrons": "28 σ, 30 π, 12 δ, 4 φ", "spin": 2, "S²": 2.04, "highest_filled_level_eV": -4.24, "dipole_D": 1.91, "starts_tried": 20}, {"distance_Å": 1.2, "screening": 0.00554, "electrons": "28 σ, 30 π, 12 δ, 4 φ", "spin": 2, "S²": 2.05, "highest_filled_level_eV": -4.2, "dipole_D": 1.54, "starts_tried": 19}, {"distance_Å": 1.3, "screening": 0.00405, "electrons": "28 σ, 30 π, 12 δ, 4 φ", "spin": 2, "S²": 2.06, "highest_filled_level_eV": -4.19, "dipole_D": 1.11, "starts_tried": 19}, {"distance_Å": 1.4, "screening": 0.00299, "electrons": "28 σ, 30 π, 12 δ, 4 φ", "spin": 2, "S²": 2.08, "highest_filled_level_eV": -4.19, "dipole_D": 0.68, "starts_tried": 20}, {"distance_Å": 1.5, "screening": 0.00223, "electrons": "28 σ, 30 π, 12 δ, 4 φ", "spin": 2, "S²": 2.09, "highest_filled_level_eV": -4.15, "dipole_D": 0.3, "starts_tried": 19}, {"distance_Å": 1.6, "screening": 0.00166, "electrons": "28 σ, 30 π, 12 δ, 4 φ", "spin": 2, "S²": 2.1, "highest_filled_level_eV": -4.04, "dipole_D": 0.0, "starts_tried": 18}, {"distance_Å": 1.8, "screening": 0.000886, "electrons": "28 σ, 30 π, 12 δ, 4 φ", "spin": 2, "S²": 2.13, "highest_filled_level_eV": -3.73, "dipole_D": -0.33, "starts_tried": 16}, {"distance_Å": 2.0, "screening": 0.000365, "electrons": "28 σ, 30 π, 12 δ, 4 φ", "spin": 2, "S²": 2.15, "highest_filled_level_eV": -3.39, "dipole_D": -0.38, "next_configuration_eV": 0.99, "starts_tried": 16}, {"distance_Å": 2.2, "screening": 1.63e-05, "electrons": "28 σ, 30 π, 12 δ, 4 φ", "spin": 2, "S²": 2.17, "highest_filled_level_eV": -3.11, "dipole_D": -0.37, "next_configuration_eV": 0.67, "starts_tried": 16}, {"distance_Å": 2.4, "screening": -0.000186, "electrons": "28 σ, 30 π, 12 δ, 4 φ", "spin": 2, "S²": 2.18, "highest_filled_level_eV": -2.89, "dipole_D": -0.44, "next_configuration_eV": 0.34, "starts_tried": 17}]}, "convergence_with_the_basis": [{"distance_Å": 0.2, "r²SCAN_eV": {"double_zeta": 3598.1, "triple_zeta": 3583.7, "quadruple_zeta": 3580.3}, "triple_over_quadruple_in_%": 0.1}, {"distance_Å": 0.5, "r²SCAN_eV": {"double_zeta": 352.7, "triple_zeta": 351.0, "quadruple_zeta": 350.6}, "triple_over_quadruple_in_%": 0.1}, {"distance_Å": 1.0, "r²SCAN_eV": {"double_zeta": 32.47, "triple_zeta": 32.27, "quadruple_zeta": 32.2}, "triple_over_quadruple_in_%": 0.2}, {"distance_Å": 1.6, "r²SCAN_eV": {"double_zeta": 3.207, "triple_zeta": 3.19, "quadruple_zeta": 3.187}, "triple_over_quadruple_in_%": 0.1}], "against_VASP": {"about": "How close VASP's PAW files can come. These are other runs than those above: r²SCAN without spin and with Fermi smearing of 0.3 eV, for the pair and its atoms, so that both codes treat spin and occupations alike. The values are free energies. VASP had its PBE-made files, a cubic box of 11 Å and the stated cutoff. Its error is against PySCF with all electrons, and includes those of its frozen cores, its overlapping spheres, its cutoff and its box, and that of PySCF's basis. The box's reached 3.5% in tests with Cs, at 3 eV. VASP's error is given as a percentage only where the all-electron repulsion is over 3 eV. A null is a run that didn't converge or finish, as VASP's may not where its spheres overlap far.", "values": [{"distance_Å": 0.7, "all_electrons_eV": 120.4, "VASP_eV": {"Li and Lu_3 at 400 eV": 40.47, "Li_sv and Lu at 500 eV": 161.3, "Li_AE_GW and Lu at 900 eV": 221.9}, "error_in_%": {"Li and Lu_3 at 400 eV": -66.4, "Li_sv and Lu at 500 eV": 33.9, "Li_AE_GW and Lu at 900 eV": 84.3}}, {"distance_Å": 0.8, "all_electrons_eV": 76.66, "VASP_eV": {"Li and Lu_3 at 400 eV": 27.58, "Li_sv and Lu at 500 eV": 91.92, "Li_AE_GW and Lu at 900 eV": 148.0}, "error_in_%": {"Li and Lu_3 at 400 eV": -64.0, "Li_sv and Lu at 500 eV": 19.9, "Li_AE_GW and Lu at 900 eV": 93.1}}, {"distance_Å": 0.9, "all_electrons_eV": 50.01, "VASP_eV": {"Li and Lu_3 at 400 eV": 19.67, "Li_sv and Lu at 500 eV": 48.76, "Li_AE_GW and Lu at 900 eV": 91.47}, "error_in_%": {"Li and Lu_3 at 400 eV": -60.7, "Li_sv and Lu at 500 eV": -2.5, "Li_AE_GW and Lu at 900 eV": 82.9}}, {"distance_Å": 1.0, "all_electrons_eV": 33.0, "VASP_eV": {"Li and Lu_3 at 400 eV": 14.8, "Li_sv and Lu at 500 eV": 24.58, "Li_AE_GW and Lu at 900 eV": 54.33}, "error_in_%": {"Li and Lu_3 at 400 eV": -55.1, "Li_sv and Lu at 500 eV": -25.5, "Li_AE_GW and Lu at 900 eV": 64.6}}, {"distance_Å": 1.1, "all_electrons_eV": 22.0, "VASP_eV": {"Li and Lu_3 at 400 eV": 11.64, "Li_sv and Lu at 500 eV": 20.67, "Li_AE_GW and Lu at 900 eV": 31.86}, "error_in_%": {"Li and Lu_3 at 400 eV": -47.1, "Li_sv and Lu at 500 eV": -6.0, "Li_AE_GW and Lu at 900 eV": 44.8}}, {"distance_Å": 1.2, "all_electrons_eV": 14.88, "VASP_eV": {"Li and Lu_3 at 400 eV": 9.358, "Li_sv and Lu at 500 eV": 19.9, "Li_AE_GW and Lu at 900 eV": 19.06}, "error_in_%": {"Li and Lu_3 at 400 eV": -37.1, "Li_sv and Lu at 500 eV": 33.7, "Li_AE_GW and Lu at 900 eV": 28.1}}, {"distance_Å": 1.3, "all_electrons_eV": 10.27, "VASP_eV": {"Li and Lu_3 at 400 eV": 7.553, "Li_sv and Lu at 500 eV": 13.23, "Li_AE_GW and Lu at 900 eV": 11.99}, "error_in_%": {"Li and Lu_3 at 400 eV": -26.4, "Li_sv and Lu at 500 eV": 28.8, "Li_AE_GW and Lu at 900 eV": 16.8}}, {"distance_Å": 1.4, "all_electrons_eV": 7.257, "VASP_eV": {"Li and Lu_3 at 400 eV": 6.057, "Li_sv and Lu at 500 eV": 8.808, "Li_AE_GW and Lu at 900 eV": 8.003}, "error_in_%": {"Li and Lu_3 at 400 eV": -16.5, "Li_sv and Lu at 500 eV": 21.4, "Li_AE_GW and Lu at 900 eV": 10.3}}, {"distance_Å": 1.5, "all_electrons_eV": 5.253, "VASP_eV": {"Li and Lu_3 at 400 eV": 4.799, "Li_sv and Lu at 500 eV": 5.968, "Li_AE_GW and Lu at 900 eV": 5.6}, "error_in_%": {"Li and Lu_3 at 400 eV": -8.6, "Li_sv and Lu at 500 eV": 13.6, "Li_AE_GW and Lu at 900 eV": 6.6}}, {"distance_Å": 1.6, "all_electrons_eV": 3.875, "VASP_eV": {"Li and Lu_3 at 400 eV": 3.748, "Li_sv and Lu at 500 eV": 4.159, "Li_AE_GW and Lu at 900 eV": 4.043}, "error_in_%": {"Li and Lu_3 at 400 eV": -3.3, "Li_sv and Lu at 500 eV": 7.3, "Li_AE_GW and Lu at 900 eV": 4.3}}, {"distance_Å": 1.8, "all_electrons_eV": 2.143, "VASP_eV": {"Li and Lu_3 at 400 eV": 2.171, "Li_sv and Lu at 500 eV": 2.176, "Li_AE_GW and Lu at 900 eV": 2.2}}]}, "run_times": ["a free atom's levels in PySCF, in r²SCAN and then Hartree–Fock, to choose its frozen core, 2 runs (1 atoms): 3 to 18 s each on 16 vCPUs (AMD EPYC).", "all-electron runs of a free atom in PySCF: a search of its configurations in r²SCAN, and then LDA, PBE0, ωB97M-V, Hartree–Fock, MP2 and CCSD(T), 2 runs (1 atoms): 7 to 193 s each on 16 vCPUs (AMD EPYC).", "all-electron runs of the pair at each distance in PySCF: a search of its configurations in r²SCAN, and then LDA, PBE0, ωB97M-V, Hartree–Fock, MP2 and CCSD(T) (2 atoms): 3,450 s on 32 vCPUs (Intel Xeon).", "a search of the pair's configurations, in all-electron Hartree–Fock in PySCF (2 atoms): 2,988 s on 16 vCPUs (AMD EPYC).", "all-electron runs of a free atom in PySCF, from each high-spin filling of its s and d orbitals: r²SCAN, LDA, PBE0, ωB97M-V, Hartree–Fock, MP2 and CCSD(T) (1 atoms): 280 s on 16 vCPUs (AMD EPYC).", "all-electron r²SCAN single points without spin in PySCF, of the pair and its atoms (2 atoms): 93 s on 16 vCPUs (AMD EPYC)."]}